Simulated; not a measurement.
{"property": "migration barrier of a dopant or an impurity", "host": "Al2O3", "host_structure": "θ-phase", "guest": "V", "defect": "interstitial V", "charge": 2, "unpaired_electrons": 3, "choice_of_charge": "A rough first look in r²SCAN tried the charges +5, +4, +3 and +2. This one was taken as the lowest of those over part of the gap. It needn't be the stable one at a given Fermi level.", "definition": "The highest point of the lowest path that was found on which the guest can travel without end in at least one direction, counted from the defect's lowest form (a form is a relaxed local minimum), at a fixed charge and spin. As for diffusion in equilibrium, the path needn't pass through that form, though a guest that starts there has to get out of it first. The guest may take a host atom's site while that atom stays beside it (within 3.3 Å for the lowest form, unless the path has a lower one, and about 4.7 Å on the way, or 0.3 Å more in the larger cell). It leaves out the energy to form the defect, and any trapping at others.", "method": "Plane-wave PAW DFT in our DFT code, on the host's r²SCAN lattice, with the supercell fixed and all atoms free. Forms were relaxed from many starts and joined by climbing-image elastic bands, in r²SCAN at 420 eV, in 100 sites with one mean-value k-point. The search then went on from its low forms and hops in 240 sites with the Γ point. In all it took 173 relaxations and 149 bands in r²SCAN. r²SCAN's barrier is from single points on the deciding structures, at 520 eV with one mean-value k-point. HSE06's adds to each of those the change from r²SCAN to HSE06 in the 100-site cell, where both relaxed the forms and the bands. HSE06 had no search of its own. The number of unpaired electrons was held, and a path on which it changes could be lower. A charged cell has a uniform background, and no correction, which would nearly cancel in a barrier. There is no zero-point, thermal, spin–orbit or added dispersion term.", "known_errors": "Against measured barriers of interstitials, r²SCAN missed 13 in covalent semiconductors, mostly silicon, by 0.11 eV on average (at worst 0.75 too low); 5 of H, Li and He in TiO₂, SnO₂ and In₂O₃ by 0.42 eV on average (at worst 1.15 too low); and 10 loosely measured ones, most in nitrides, by 0.43 eV on average (at worst 1.15 too low). HSE06 did about as well. None was of a halogen or in HfO₂, ZrO₂ or Al₂O₃, and a measured barrier can include trapping or be along a harder direction. The search can miss a lower form or path. A second one, with other random starts and twice the effort, moved 3 of 97 barriers by over 0.1 eV. VASP, on the same structures, came within 0.02 eV of 18 r²SCAN barriers of closed-shell defects in hosts with a gap, on average, and 0.11 at worst.", "doubts": ["Some of these results are doubtful; see the notes after them."], "migration_barrier_eV": {"r2SCAN": 0.77, "HSE06": 0.84}, "r2SCAN_barrier_is_for_travel": "along [0 1 0]", "directions": {"about": "These are r²SCAN's as relaxed, and those by extent count from form A. Directions and planes are in the conventional cell, and stand for their equivalents, which together may span more dimensions than one path does. All but the lowest had a lighter search, and so are upper bounds.", "r2SCAN_barriers_by_extent_of_travel_eV": {"along [0 1 0]": 0.77, "within the (2 0 -1) plane": 1.52, "in all three dimensions": 1.68}}, "path": {"about": "Structures and energies here are r²SCAN's as relaxed, before the final single points, and energies count from form A. A letter stands for all of a form's copies by symmetry, and a hop may be taken either way. Up to five of the lowest forms are listed, with those on the path. Other atoms than those named may lie well off their sites.", "forms": {"A": {"r2SCAN_energy_eV": 0.0, "is": "V between the sites. Nearest to the guest are 6 O at 2.04 to 2.05 Å."}, "B": {"r2SCAN_energy_eV": 0.0, "is": "V between the sites. Nearest to the guest are 6 O at 1.97 to 2.31 Å and 1 Al at 2.31 Å."}, "C": {"r2SCAN_energy_eV": 0.08, "is": "V between the sites. Nearest to the guest are 6 O at 2.00 to 2.20 Å."}, "D": {"r2SCAN_energy_eV": 0.09, "is": "V 0.9 Å from a site of Al, with a displaced Al atom 2.5 Å from it. Nearest to the guest are 2 O at 1.88 to 1.95 Å and 4 O at 2.26 to 2.27 Å."}, "E": {"r2SCAN_energy_eV": 0.14, "is": "V 1.0 Å from a site of Al, with a displaced Al atom 2.5 Å from it. Nearest to the guest are 2 O at 1.88 to 1.96 Å and 4 O at 2.22 to 2.31 Å."}}, "hops": [{"hop": 1, "between": ["B", "C"], "largest_moves": "Al by 1.1 Å", "r2SCAN_energies_along_it_eV": [0.0, 0.32, 0.22, 0.12, 0.08]}, {"hop": 2, "between": ["D", "B"], "largest_moves": "V by 1.1 Å and Al by 0.9 Å", "r2SCAN_energies_along_it_eV": [0.09, 0.15, 0.17, 0.77, 0.0], "is_the_highest": true, "its_moments_or_occupations_change_on_the_way": true}, {"hop": 3, "between": ["D", "D"], "largest_moves": "Al by 0.9 Å", "r2SCAN_energies_along_it_eV": [0.09, 0.15, 0.15, 0.12, 0.09]}], "a_sequence_of_hops_that_repeats": [1, 1, 2, 3, 2], "at_the_highest_saddle": "Nearest to the guest are 4 O at 1.87 to 2.20 Å.", "r2SCAN_top_of_the_lowest_path_found_that_passes_through_A_as_relaxed_eV": 1.52}, "r2SCAN_as_relaxed_by_sites_in_the_supercell_eV": {"100": 0.73, "240": 0.77, "100, for the larger cell's form and saddle": 0.41}, "structures": {"about": "The cells are the host's r²SCAN ones. The atoms are those within 4.5 Å of the guest, in Å from it, as r²SCAN relaxed them. The saddle needn't lie beside the lowest form.", "space_group": "C2/m (12)", "conventional_cell_ang": [[11.807, 0.0, 0.0], [0.0, 2.909, 0.0], [-1.365, 0.0, 5.451]], "supercell_ang": [[2.729, 8.728, -10.903], [2.729, -8.728, -10.903], [-13.171, 0.0, 5.451]], "lowest_form": ["V 0.00 0.00 0.00", "O -0.35 -1.43 1.41", "O -0.35 1.43 1.41", "O 0.35 -1.43 -1.41", "O 0.35 1.43 -1.41", "O -2.05 0.00 -0.18", "O 2.05 0.00 0.18", "Al 0.40 0.00 -2.52", "Al -0.40 0.00 2.52", "Al 2.23 -1.50 -0.97", "Al 2.23 1.50 -0.97", "Al -2.23 -1.50 0.97", "Al -2.23 1.50 0.97", "O 2.32 0.00 -2.26", "O -2.32 0.00 2.26", "Al 0.70 -2.85 1.64", "Al 0.70 2.85 1.64", "Al -0.70 -2.85 -1.64", "Al -0.70 2.85 -1.64", "O 1.96 -2.88 0.36", "O -1.96 -2.88 -0.36", "O 1.96 2.88 0.36", "O -1.96 2.88 -0.36", "O -1.05 0.00 -3.45", "O 1.05 0.00 3.45", "Al 3.73 0.00 1.02", "Al -3.73 0.00 -1.02", "O 4.00 -1.48 -0.39", "O -4.00 -1.48 0.39", "O 4.00 1.48 -0.39", "O -4.00 1.48 0.39", "O 3.47 1.47 2.13", "O 3.47 -1.47 2.13", "O -3.47 -1.47 -2.13", "O -3.47 1.47 -2.13", "O 2.46 -2.91 -2.14", "O -2.46 -2.91 2.14", "O 2.46 2.91 -2.14", "O -2.46 2.91 2.14", "O -1.11 -1.35 4.05", "O -1.11 1.35 4.05", "O 1.11 -1.35 -4.05", "O 1.11 1.35 -4.05"], "highest_saddle": ["V 0.00 0.00 0.00", "O -0.44 0.52 1.75", "O 0.84 0.54 -1.66", "O -1.80 -0.91 -0.27", "O 1.99 -0.83 0.42", "Al 2.33 0.60 -0.67", "O -1.71 1.87 -0.25", "Al -2.25 0.56 1.07", "Al 1.10 -2.38 0.23", "O -0.23 -2.36 1.47", "O 0.74 -2.33 -1.50", "O 2.08 1.92 0.47", "Al 1.03 -0.96 -2.77", "Al -0.43 -0.92 2.95", "Al -2.19 -0.95 -2.03", "Al -2.08 -2.43 0.89", "O -2.30 -0.99 2.25", "O -0.84 -0.93 -3.23", "Al -2.15 1.95 -1.97", "Al 1.06 3.34 0.24", "Al -0.41 1.96 2.92", "Al 0.97 2.01 -2.76", "O 1.43 -0.94 3.16", "O -0.24 3.38 1.49", "O 0.73 3.35 -1.50", "O 2.96 -0.80 -2.17", "O -2.31 2.03 2.26", "O -0.85 1.95 -3.24", "O -3.10 0.52 -2.29", "O 1.44 1.97 3.17", "O -3.97 0.52 0.54", "O 2.97 1.81 -2.14", "Al -2.05 3.42 0.87", "Al 3.87 -0.99 0.97", "O 4.12 0.50 -0.26", "O -0.76 0.52 4.10", "Al 2.36 0.51 3.45", "O -1.73 -3.84 -0.28", "O 1.16 0.51 -4.05", "O 3.70 0.51 2.23", "O 2.01 -3.84 0.53", "Al 3.89 2.04 0.98"]}, "notes_on_the_results": {"doubts": ["r²SCAN's barrier changed by +0.36 eV from the smaller supercell to the larger, so it may not be converged in the cell's size.", "By the program's test, r²SCAN's top is a crossing of two electronic states, and not a smooth saddle."]}, "warnings_in_any_run_including_those_set_aside": {"cutoff_below_recommended": "The cutoff of 420 eV is below the recommended 500 eV.", "changed_orbitals": "An atom's p, d or f electrons moved to other orbitals or atoms between two SCF runs.", "changed_spin": "The magnetic moment of an atom or the cell changed by 0.4 Bohr magnetons between two SCF runs.", "neb_electronic_states": "The barrier may be based on energies from two different electronic states.", "band_order_not_read": "Two electronic states cross at the path's highest point.", "neb_end_point": "The last end point is at least 0.058 eV higher than another geometry on the same side of the energy maximum, so the barrier from this end point is underestimated.", "barrier_in_doubt": "The path is highest at an end point, so it has no barrier, to the accuracy of force_tolerance."}, "run_times": ["a first look at one charge, with several r²SCAN relaxations side by side, in our DFT code (101 atoms): 407 s on 16 vCPUs (AMD EPYC).", "a stretch of the search, which is many r²SCAN relaxations and elastic bands, in our DFT code, 5 runs (101 to 241 atoms): 334 to 6,430 s each on 16 vCPUs (AMD EPYC).", "r²SCAN single point, in our DFT code, 4 runs (101 atoms): 15 to 30 s each on 16 vCPUs (AMD EPYC).", "r²SCAN single point, at the higher cutoff and on the finer mesh, in our DFT code, 6 runs (241 atoms): 57 to 104 s each on 16 vCPUs (AMD EPYC).", "relaxations in r²SCAN and then in HSE06, in our DFT code, 3 runs (101 atoms): 136 to 141 s each on 16 vCPUs (AMD EPYC).", "elastic bands in r²SCAN and then in HSE06, with their ends' relaxations, in our DFT code, 3 runs (101 atoms): 425 to 1,564 s each on 16 vCPUs (AMD EPYC).", "HSE06 single point, in our DFT code (101 atoms): 121 s on 16 vCPUs (AMD EPYC)."]}